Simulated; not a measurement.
{"formula": "GeSi2O6", "space_group": "C2/c", "property": "spin–orbit splittings at the band edges", "method": {"name": "r²SCAN with spin–orbit coupling", "program": "dft", "known_error": "In our tests on 11 semiconductors with no atom heavier than tellurium, r²SCAN's split-off energies were typically 5% under the measured ones (in Carrier and Wei, arXiv:cond-mat/0403409), while its gaps are usually too narrow, and its spin splittings have had only one test against measurement (Sakano et al., arXiv:1205.3005)."}, "notes": ["The bands, and so the gap, were made self-consistent with spin–orbit coupling, with no atom moved.", "The crystal has an inversion, which with time reversal keeps every level twofold, so no band's spins are split.", "Coordinates of k are in the reciprocal axes of the conventional cell.", "The remaining notes are on the crystal's structure and ground state.", "The gap in r²SCAN is typically 20 to 30% too narrow, by our tests."], "caution": "The crystal's structure or ground state is in some doubt; see the notes after the results.", "values": {"r²SCAN_gap_without_the_coupling_eV": 5.4, "r²SCAN_gap_with_the_coupling_eV": 5.4, "valence_top_at": "zone-boundary point k = (0, 1, 0)", "conduction_bottom_at": "Γ", "valence_spin_splitting_meV": 0, "valence_spin_splitting_coefficient_α_eV_Å": 0, "conduction_spin_splitting_meV": 0, "conduction_spin_splitting_coefficient_α_eV_Å": 0}, "structure": {"cell": {"a": 10.458, "b": 10.708, "c": 5.206, "beta": 120.45}, "sites": [["Ge", "4e", 0, 0.2083, 0.25], ["Si", "8f", 0.2111, 0.4201, 0.2918], ["O", "8f", 0.1147, 0.1154, 0.5543], ["O", "8f", 0.1092, 0.2965, 0.1541], ["O", "8f", 0.1734, 0.4812, 0.5297]], "relaxed_in": "r²SCAN", "starting_structure": "a calculated one from the Alexandria database"}, "ground_state": {"method": "r²SCAN", "program": "dft", "energy_above_hull_meV_per_atom": 42, "magnetic_order": "none"}, "notes_on_the_results": {"notes": ["Without the coupling, neither edge is a threefold level that lies clear of the other bands, so no split-off energy is given.", "The remaining notes are on the crystal's structure and ground state.", "The crystal's relaxation moved far from the starting structure."]}, "run_times": {"this_property": ["r²SCAN+SOC single point with band energies (18 atoms, 45 k-points, with a search for the band edges over many further k-points): 3.0 min on 16 vCPUs (AMD EPYC)."]}}